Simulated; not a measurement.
{"formula": "PtAuSb4", "space_group": "P2_1/c", "property": "Bader charges", "method": {"name": "r²SCAN, with Bader's analysis of the density", "program": "our DFT code", "known_error": "In our tests on over 100 crystals, our DFT code's and VASP's mean charges of an element differed by 0.01 e in the median, and by about 0.3 e at most, in perchlorates, where our DFT code's match a calculation with all the electrons."}, "notes": ["A Bader charge is not an oxidation state: in a salt it's usually smaller, and in an alloy it also counts how the atoms share the space.", "Our own script averages the atoms' charges, and gives any maximum of the density on a bond between two like atoms of a non-metal or metalloid to those atoms.", "Electrons between the atoms, as in an electride, count as an atom's unless the density has a maximum there.", "The values leave out spin–orbit coupling."], "values": {"mean_charges_e": {"Pt": -0.87, "Au": -0.67, "Sb": 0.39}, "mean_basin_volumes_Å3": {"Pt": 23.1, "Au": 23.7, "Sb": 24.6}}, "structure": {"cell": {"a": 6.622, "b": 6.623, "c": 6.619, "beta": 90.23}, "sites": [["Pt", "2a", 0, 0, 0], ["Au", "2d", 0.5, 0, 0.5], ["Sb", "4e", 0.1165, 0.1281, 0.3716], ["Sb", "4e", 0.3684, 0.621, 0.3803]], "relaxed_in": "r²SCAN", "starting_structure": "a calculated one from the Alexandria database"}, "ground_state": {"method": "r²SCAN", "program": "our DFT code", "energy_above_hull_meV_per_atom": 13, "magnetic_order": "none"}, "run_times": {"this_property": ["Our DFT code, r²SCAN single point with Bader charges (12 atoms, 320 k-points): 39 s on 16 vCPUs (Intel Xeon)."]}}